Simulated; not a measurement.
{"reaction": "Rh(tfac)3 + H2 → RhH(tfac)2 + Htfac", "what": "Exchange of tfac in tris(trifluoroacetylacetonato)rhodium with H2, in the gas", "ligands": {"tfac": "trifluoroacetylacetonato"}, "about": "Each species is calculated as one uncharged molecule in vacuum, in its lowest form found, whatever its form in a real solid, liquid or vapour. Molecules are chosen to fill series, and some have never been made.", "series": ["Exchange of X in RhX3 with H2, in the gas"], "method": {"program": "The DFT code, in Gaussian basis sets, with all electrons and scalar relativity (X2C).", "structures": "Shapes, conformers and spins were searched with the learned potential OrbMol-v2. The lowest few of each spin were then relaxed in PBE0-D3(BJ), which also gave the harmonic vibrations. That used x2c-TZVPPall on C and H, and the energies' basis on other atoms.", "energies": "Single points on those structures, each with a search for lower electronic states, in x2c-TZVPPall (quadruple zeta from K on) with added diffuse functions, and with no counterpoise correction. Open shells are unrestricted, and so is a singlet where that lowers it. Each species has the spin that is lowest in ωB97M-V, which is the main method. ωB97M(2) is a double hybrid. Its second-order term can fail badly for a partly filled d shell, above all in the first row.", "thermal_terms": "An ideal gas at 1 bar, of rigid rotors with PBE0-D3(BJ)'s unscaled harmonic vibrations. The entropy of modes under about 100 cm⁻¹ is damped by Grimme's formula. Only one conformer counts, so entropies and free energies of floppy molecules are rough. All the methods share these terms, and the spin–orbit shift.", "charges_and_bond_orders": "Intrinsic charges and spin populations come from the DFT code's own form of intrinsic atomic orbitals, and bond orders are Wiberg–Mayer indices in similar orbitals.", "spin_orbit_coupling": "Its shift is that of self-consistent two-component PBE0, in a triple-zeta basis with spin–orbit core potentials on heavy atoms. A light degenerate radical has its first-order lowering instead, and a free F, Cl or Br atom has its hydride's shift plus that lowering (an atom's from the DFT code's built-in PBE atom)."}, "check_against_measurements": "This reaction counts as unchecked, as the check had too few cases like it. On 30 measured exchange enthalpies (nearly all the mean, per ligand, of replacing all of a centre's halides, methyls or hydrides with HF or water), ωB97M-V is off by a mean of 5 kJ/mol (11%), and passes the marks that were set beforehand.", "check_of_the_search": "Of 139 random reactions that were searched again, with 2.5 times the effort and other random starts, 0 of 263 species and 2 of 32 saddles came out over 4 kJ/mol lower. The largest fall in a barrier was 41 kJ/mol (13%). The reaction enthalpies moved by a mean of 0.1 kJ/mol (0.04%). That leaves out 1 whose repeat hadn't ended.", "products_less_reactants": {"enthalpy_at_298_K_kJ_per_mol": {"ωB97M-V": 65.8, "PBE0-D3(BJ)": 57.1, "r²SCAN-D4": 88.5, "ωB97M(2)": 83.3}, "agreement": "The 4 values agree on its sign. They span 31 kJ/mol, or 48% of ωB97M-V's.", "its_parts_kJ_per_mol": {"ωB97M-V electronic energy": 54.8, "spin–orbit shift": 0.4, "PBE0-D3(BJ) zero-point energy": 17.7, "heating to 298 K": -7.1}, "PBE0-D3(BJ)_entropy_at_298_K_J_per_mol_K": 87, "ωB97M-V_Gibbs_energy_at_1_bar_kJ_per_mol": {"298 K": 40, "500 K": 21, "700 K": 3}, "D3(BJ)_dispersion's_part_of_PBE0's_value_kJ_per_mol": 22.5}, "barrier": {"path": "One step, in the reactant's spin, in which one molecule of the co-reactant binds to the centre, and passes a hydrogen to the leaving ligand's donor atom. No other mechanism was searched, and one may be faster. Oxidative addition followed by reductive elimination, a common path on a centre with d electrons to spare, wasn't searched.", "search": "It's the lowest found in 32 tries with the learned potential OrbMol-v2, refined in PBE0-D3(BJ). Only the potential's own saddle, which lies close by, was followed downhill to both sides.", "check_against_measurements": "This kind of step is unchecked, as the check had no such case. A check on 9 measured activation energies (of β-hydride elimination from alkyls of B, Al and Ga, and of the decay of SiH4, Si2H6 and GeH4) missed its marks, as only 5 gave a saddle in PBE0. With ωB97M-V added for such saddles, 9 of the same cases give one, and ωB97M-V is off by a mean of 10 kJ/mol (6.3%), and most on Si2H6, whose saddle lies under its products. Its changes between like molecules are 83% off, and too few are clear for a verdict.", "from_the_separate_reactants_to_the_saddle_without_tunnelling": {"enthalpy_at_298_K_kJ_per_mol": {"ωB97M-V": 148.1, "PBE0-D3(BJ)": 150.0, "r²SCAN-D4": 152.0, "ωB97M(2)": 157.5}, "agreement": "The 4 values agree on its sign. They span 9 kJ/mol, or 6% of ωB97M-V's.", "its_parts_kJ_per_mol": {"ωB97M-V electronic energy": 146.0, "spin–orbit shift": -0.5, "PBE0-D3(BJ) zero-point energy": 7.6, "heating to 298 K": -4.9}, "PBE0-D3(BJ)_entropy_at_298_K_J_per_mol_K": -109, "ωB97M-V_Gibbs_energy_at_1_bar_kJ_per_mol": {"298 K": 181, "500 K": 203, "700 K": 225}, "D3(BJ)_dispersion's_part_of_PBE0's_value_kJ_per_mol": -7.7}, "saddle_in_PBE0-D3(BJ)": {"imaginary_wavenumber_cm⁻¹": 335, "breaking": [{"bond": "H–H", "length_Å": 0.759, "order": 0.89}, {"bond": "Rh–O", "length_Å": 2.762, "order": 0.07}], "forming": [{"bond": "O–H", "length_Å": 1.937, "order": 0.02}, {"bond": "Rh–H", "length_Å": 2.247, "order": 0.06}], "moving_hydrogen's_intrinsic_charge_e": 0.04, "centre's_intrinsic_charge_e": 1.25, "atoms_Å": "Rh 0.000 0.000 0.000; F -2.566 1.220 3.650; C -1.249 1.301 3.841; F -0.871 0.240 4.555; F -1.009 2.390 4.571; C -0.521 1.320 2.492; O -0.752 0.268 1.828; C 0.255 2.409 2.167; C 0.951 2.562 0.951; C 1.790 3.778 0.737; O 0.954 1.742 -0.003; H 0.331 3.205 2.890; H 1.571 4.561 1.459; H 1.646 4.147 -0.278; H 2.840 3.488 0.831; F -3.839 2.345 -0.783; C -3.556 1.393 -1.669; F -3.043 1.975 -2.754; F -4.701 0.809 -2.023; C -2.550 0.396 -1.083; O -1.497 0.999 -0.707; C -2.873 -0.935 -1.041; C -2.041 -1.952 -0.519; C -2.565 -3.351 -0.485; O -0.891 -1.779 -0.052; H -3.840 -1.226 -1.418; H -1.752 -4.050 -0.308; H -3.080 -3.595 -1.414; H -3.290 -3.438 0.328; F 5.295 1.044 -2.080; C 4.697 0.669 -0.944; F 4.721 1.727 -0.116; F 5.441 -0.288 -0.395; C 3.236 0.202 -1.131; O 2.739 -0.329 -0.140; C 2.644 0.430 -2.382; C 1.344 0.070 -2.704; C 0.905 0.141 -4.137; O 0.428 -0.352 -1.924; H 3.260 0.825 -3.174; H 0.511 -0.831 -4.438; H 0.089 0.862 -4.224; H 1.716 0.425 -4.803; H 0.936 -1.335 1.546; H 1.563 -1.164 1.154"}}, "rates": {"method": "Transition-state theory for this one path, with no tunnelling or recrossing, for a free precursor molecule in 100 Pa of the co-reactant. It's capped where the step or its reverse would outrun the collisions of hard spheres 5 Å across. Oxidative addition followed by reductive elimination, a common path on a centre with d electrons to spare, wasn't searched. It's the forward rate alone, in the high-pressure limit, so a small molecule at a reactor's pressure can be far slower, and a surface far faster. The rates aren't checked against measurements, and an error of 10 kJ/mol changes one 8-fold at 300 °C. The methods share their entropies, whose error can be tenfold too, and isn't in the spread.", "200 °C": {"log10_of_the_rate_per_s": {"ωB97M-V": -12.1, "PBE0-D3(BJ)": -12.3, "r²SCAN-D4": -12.5, "ωB97M(2)": -13.1}, "spread_across_methods_in_powers_of_ten": 1.0, "in_ωB97M-V": {"set_by": "the saddle", "ΔH_kJ_per_mol": 148, "log10_of_the_prefactor_of_exp(−ΔH/RT)_per_s": 4.2}}, "300 °C": {"log10_of_the_rate_per_s": {"ωB97M-V": -9.2, "PBE0-D3(BJ)": -9.3, "r²SCAN-D4": -9.5, "ωB97M(2)": -10.0}, "spread_across_methods_in_powers_of_ten": 0.9, "in_ωB97M-V": {"set_by": "the saddle", "ΔH_kJ_per_mol": 148, "log10_of_the_prefactor_of_exp(−ΔH/RT)_per_s": 4.3}}, "400 °C": {"log10_of_the_rate_per_s": {"ωB97M-V": -7.1, "PBE0-D3(BJ)": -7.2, "r²SCAN-D4": -7.4, "ωB97M(2)": -7.8}, "spread_across_methods_in_powers_of_ten": 0.7, "in_ωB97M-V": {"set_by": "the saddle", "ΔH_kJ_per_mol": 148, "log10_of_the_prefactor_of_exp(−ΔH/RT)_per_s": 4.4}}}, "species": [{"species": "Rh(tfac)3", "name": "tris(trifluoroacetylacetonato)rhodium", "formula": "C15H12F9O6Rh", "spin": "singlet", "spins_tried": ["singlet", "triplet", "quintet"], "starts_relaxed": {"by the learned potential": 46, "by DFT, until clearly higher": 7}, "in_PBE0-D3(BJ)": {"bonds_to_the_centre": [{"ligand": "tfac", "count": 3, "binds": "by 2 of its 2 possible donor atoms", "distances_Å": {"Rh–O": [1.988, 1.989]}, "sum_of_those_bonds'_orders": 0.84, "ligand's_intrinsic_charge_e": -0.41}], "angles_degrees": {"O–Rh–O": [88, 89, 90, 95, 176]}, "centre's_charge_e": {"intrinsic": 1.24, "Bader": 1.54}, "dipole_moment_D": 3.83, "highest_filled_level_eV": -7.04, "orbital_gap_eV": 4.97, "zero_point_energy_kJ_per_mol": 718.9, "entropy_at_298_K_J_per_mol_K": 818, "strongest_harmonic_infrared_bands_[cm⁻¹,km/mol]": [[1198, 652], [1223, 566], [1338, 909], [1583, 508], [1670, 1415]], "atoms_Å": "Rh 0.000 0.000 0.000; F -2.060 0.405 4.119; C -0.776 0.765 4.088; F -0.059 -0.217 4.632; F -0.639 1.844 4.862; C -0.331 1.012 2.641; O -0.466 -0.022 1.933; C 0.138 2.263 2.293; C 0.585 2.632 1.011; C 1.105 4.019 0.801; O 0.614 1.892 -0.008; H 0.169 3.015 3.064; H 0.781 4.699 1.585; H 0.784 4.385 -0.173; H 2.198 3.985 0.799; F -4.366 1.470 0.224; C -4.118 0.604 -0.758; F -4.041 1.288 -1.901; F -5.164 -0.219 -0.849; C -2.800 -0.136 -0.495; O -1.833 0.666 -0.389; C -2.817 -1.513 -0.415; C -1.687 -2.325 -0.200; C -1.876 -3.805 -0.100; O -0.502 -1.924 -0.056; H -3.768 -2.008 -0.528; H -0.979 -4.319 -0.441; H -2.746 -4.141 -0.661; H -2.030 -4.061 0.952; F 4.993 -1.434 -0.694; C 4.054 -1.195 0.225; F 4.508 -0.227 1.024; F 3.911 -2.299 0.955; C 2.711 -0.783 -0.392; O 1.843 -0.565 0.494; C 2.610 -0.700 -1.766; C 1.448 -0.332 -2.470; C 1.511 -0.241 -3.962; O 0.334 -0.039 -1.961; H 3.489 -0.931 -2.347; H 0.544 -0.499 -4.390; H 1.732 0.794 -4.237; H 2.291 -0.878 -4.374"}}, {"species": "H2", "name": "hydrogen", "formula": "H2", "smiles": "[H][H]", "spin": "singlet"}, {"species": "RhH(tfac)2", "name": "hydridobis(trifluoroacetylacetonato)rhodium", "formula": "C10H9F6O4Rh", "spin": "singlet", "spins_tried": ["singlet", "triplet", "quintet"], "starts_relaxed": {"by the learned potential": 46, "by DFT, until clearly higher": 7}, "in_PBE0-D3(BJ)": {"bonds_to_the_centre": [{"ligand": "H", "count": 1, "distances_Å": {"Rh–H": 1.489}, "bond_order": 0.89, "relaxed_force_constant_N_per_m": 327, "ligand's_intrinsic_charge_e": 0.04}, {"ligand": "tfac", "count": 2, "binds": "by 2 of its 2 possible donor atoms", "distances_Å": {"Rh–O": [1.988, 1.988]}, "sum_of_those_bonds'_orders": 0.82, "ligand's_intrinsic_charge_e": -0.46}], "angles_degrees": {"H–Rh–O": [91], "O–Rh–O": [86, 94, 177, 178]}, "centre's_charge_e": {"intrinsic": 0.87, "Bader": 1.09}, "dipole_moment_D": 0.13, "highest_filled_level_eV": -6.8, "orbital_gap_eV": 4.66, "zero_point_energy_kJ_per_mol": 499.7, "entropy_at_298_K_J_per_mol_K": 634, "strongest_harmonic_infrared_bands_[cm⁻¹,km/mol]": [[1197, 493], [1221, 386], [1340, 625], [1580, 356], [1658, 983]], "atoms_Å": "Rh 0.000 0.000 0.000; H 0.393 -0.604 -1.302; F -2.491 -3.888 -0.142; C -1.992 -3.591 1.058; F -1.599 -4.733 1.627; F -2.979 -3.088 1.802; C -0.855 -2.571 0.926; O -1.244 -1.505 0.374; C 0.396 -2.902 1.408; C 1.510 -2.041 1.394; C 2.804 -2.518 1.974; O 1.531 -0.874 0.917; H 0.523 -3.877 1.850; H 3.300 -1.696 2.488; H 2.665 -3.358 2.651; H 3.457 -2.835 1.156; F 3.040 3.035 -1.702; C 1.997 3.582 -1.076; F 1.638 4.670 -1.762; F 2.405 3.980 0.130; C 0.860 2.562 -0.944; O 1.222 1.538 -0.301; C -0.369 2.860 -1.496; C -1.507 2.035 -1.405; C -2.783 2.495 -2.037; O -1.555 0.909 -0.841; H -0.475 3.802 -2.011; H -2.806 2.147 -3.073; H -3.632 2.056 -1.517; H -2.861 3.581 -2.045"}}, {"species": "Htfac", "name": "trifluoroacetylacetone (enol)", "formula": "C5H5F3O2", "smiles": "CC(=O)/C=C(\\O)C(F)(F)F", "spin": "singlet"}], "run_times": ["search over shapes, conformers and spins, with the learned potential OrbMol-v2, 4 runs (2 to 43 atoms): 10 to 793 s each on 4 vCPUs (AMD EPYC).", "PBE0-D3(BJ) relaxations and vibrations, in the DFT code (43 atoms): 1,457 s on 32 vCPUs (AMD EPYC).", "single points in four functionals, with PBE0's charges and bond orders, in the DFT code, 2 runs (43 to 45 atoms): 617 to 830 s each on 32 vCPUs (AMD EPYC).", "PBE0-D3(BJ) relaxations and vibrations, in the DFT code (2 atoms): 3 s on 4 vCPUs (AMD EPYC).", "single points in four functionals, with PBE0's charges and bond orders, in the DFT code (2 atoms): 10 s on 4 vCPUs (AMD EPYC).", "PBE0-D3(BJ) relaxations and vibrations, in the DFT code (30 atoms): 1,386 s on 16 vCPUs (AMD EPYC).", "single points in four functionals, with PBE0's charges and bond orders, in the DFT code (30 atoms): 549 s on 16 vCPUs (AMD EPYC).", "PBE0-D3(BJ) relaxations and vibrations, in the DFT code (15 atoms): 63 s on 8 vCPUs (AMD EPYC).", "single points in four functionals, with PBE0's charges and bond orders, in the DFT code (15 atoms): 57 s on 8 vCPUs (AMD EPYC).", "PBE0 single points without and with spin–orbit coupling, in the DFT code, 3 runs (30 to 45 atoms): 42 to 107 s each on 16 vCPUs (AMD EPYC).", "PBE0 single points without and with spin–orbit coupling, in the DFT code, 2 runs (2 to 15 atoms): 3 to 9 s each on 4 vCPUs (AMD EPYC).", "search for the saddle point, with the learned potential OrbMol-v2 (45 atoms): 2,103 s on 4 vCPUs (AMD EPYC).", "PBE0-D3(BJ) saddle search and vibrations, in the DFT code (45 atoms): 564 s on 32 vCPUs (AMD EPYC)."]}